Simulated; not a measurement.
{"formula": "Ba2PtSb2", "space_group": "C2/m", "property": "orbital make-up of the electronic states", "method": {"name": "r²SCAN+rVV10, with Löwdin's projections of the states", "program": "our DFT code", "known_error": "In our tests on 61 crystals, our DFT code and VASP agreed within 0.05 eV on a centre and 1 point on a share nine times in ten, but another choice of orbitals often changes a share by 10 to 60% of itself, and typically moves a centre by 0.1 eV, or by 0.3 for an early metal's d and 0.7 for a metal's p."}, "notes": ["Our DFT code projects the states on free atoms' orbitals, made orthogonal by Löwdin's method, and our own script averages over energy, so counts and shares are approximate.", "A shell's centre is the mean energy of the middle 80% of its filled states, over all its element's atoms, and its marks are the means around their 10% and 90% points. Its count includes its share of the bonds, so a formally empty shell has one too.", "Energies are from the Fermi level, and states are counted down to −12 eV, or −17 for Ba 5p, Sb 5s and Sb 5p. A shell may have gaps between its marks, so its centre is a mean and needn't be a level. Weight in a distant band can pull a mark far out, and the centre too.", "Densities of states are of both spins, and are converged to about 5%, except beside narrow peaks and in dips. Those at the Fermi level are averaged over about 0.1 eV, so beside a steep edge they take in its tail.", "The rest of the states lies in shells that aren't named, such as most elements' outer s, or in no orbital, as between the atoms. Most metals' empty p shells aren't projected on, so their neighbours' counts and shares take in part of that weight.", "The empty d shell of Ba is projected on for the shares, and not for the counts.", "The d shell of Ba is wide enough to take in part of the neighbours' states, so its weight at the Fermi level can be too high.", "These states are calculated without spin–orbit coupling, which would split Ba 5p, Pt 5d and Sb 5p."], "structure": {"cell": {"a": 12.683, "b": 4.495, "c": 12.39, "beta": 109.53}, "sites": [["Ba", "4i", 0.0775, 0, 0.3946], ["Ba", "4i", 0.3086, 0, 0.8622], ["Pt", "4i", 0.4267, 0, 0.1897], ["Sb", "4i", 0.0504, 0, 0.9094], ["Sb", "4i", 0.3414, 0, 0.3556]], "relaxed_in": "r²SCAN+rVV10", "starting_structure": "a calculated one from the Alexandria database"}, "values": {"filled_shells": {"Ba 5p": {"electrons_per_atom": 6.0, "centre_eV": -13.44, "lower_mark_eV": -13.8, "upper_mark_eV": -13.0}, "Pt 5d": {"electrons_per_atom": 9.3, "centre_eV": -2.81, "lower_mark_eV": -4.0, "upper_mark_eV": -1.2}, "Sb 5s": {"electrons_per_atom": 1.7, "centre_eV": -8.94, "lower_mark_eV": -10.5, "upper_mark_eV": -5.7}, "Sb 5p": {"electrons_per_atom": 4.2, "centre_eV": -2.01, "lower_mark_eV": -4.8, "upper_mark_eV": -0.4}}, "states_at_the_fermi_level_per_eV_per_atom": 0.38, "mean_states_per_eV_per_atom_in_ranges_from_the_fermi_level": {"−1.5 to 0 eV": 0.86, "−0.3 to 0 eV": 0.65, "0 to 0.3 eV": 0.26, "0 to 1.5 eV": 0.34}, "shares_at_the_fermi_level_percent": {"Sb 5p": 49, "Pt 5d": 22, "Ba 5d": 22, "Sb 5s": 1, "the rest": 6}, "states_at_the_fermi_level_per_eV_per_atom_of_its_element": {"Ba 5d": 0.21, "Pt 5d": 0.42, "Sb 5s": 0.014, "Sb 5p": 0.47}}, "ground_state": {"method": "r²SCAN+rVV10", "program": "our DFT code", "energy_above_hull_meV_per_atom": 30, "magnetic_order": "none"}, "notes_on_the_results": {"notes": ["Within 1.5 eV of the Fermi level the density of states, per eV and atom and averaged over about 0.1 eV, is highest (1.11) at −1.30 eV. It stays above half of that from −1.58 to −0.08 eV, which reaches beyond those 1.5 eV. Within 1.5 eV of the Fermi level it is lowest (0.15) at +0.75 eV."]}, "run_times": {"this_property": ["Our DFT code, r²SCAN+rVV10 single point with density of states, 2 runs (10 atoms, 9×9×9 k-mesh, 16×16×16 k-mesh for the density of states): 4.0 to 5.9 min each on 16 vCPUs (AMD EPYC).", "Of these, the runs added for the analysis of the shells (methods run: r²SCAN+rVV10) used 94 vCPU-minutes.", "Of these, the runs added for the analysis of the Fermi level (methods run: r²SCAN+rVV10) used 63 vCPU-minutes.", "A calculation may also rest on runs that weren't added for it."]}}